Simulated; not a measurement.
{"material": "amorphous Hf₀.₇B₀.₃O₁.₅₉N₀.₁₈ on GaN", "family": "amorphous insulators on GaN and silicon carbide", "design": {"channel": "GaN", "host": "Hf", "guest": "B", "share": 0.3, "nitrogen": 0.1}, "what": "one periodic stack of amorphous Hf₀.₇B₀.₃O₁.₅₉N₀.₁₈ and GaN(0001), with two interfaces", "formula": "Ga120Hf28B12H18N128O71", "method": "Quenched from the melt with the learned potential PET-MAD, and partly relaxed in r²SCAN with the channel's inner planes held. The barriers use this stack's line-up, HSE06 edges for the channel, and dielectric-dependent PBE0 edges for the vibrating glass. The channel is two mirrored halves, whose backs are capped with hydrogen and face each other across a gap.", "check_against_measurements": {"summary": "Barriers for holes were compared with 18 photoemission values from three groups, mostly of simple oxides on GaN. A change of insulator within one group's values was 0.63 eV off, against 1.03 eV for predicting no change, but among the metal oxides alone it was hardly better than predicting no change. Barriers for electrons failed the same check (1.6 eV off, no better than no change), and oxynitrides, the interface's own dipole and the other properties are unchecked.", "properties": {"barrier for holes": {"bar": "missed, with an error in a change of 0.63 eV, where 0.5 was allowed and predicting no change gives 1.03", "least_change_taken_as_resolved": "0.65 eV"}}, "failed": {"barrier for electrons": "an error in a change of 1.63 eV, against a bar of 0.50 and 1.60 for predicting no change"}}, "known_limit": "Against 12 measured cases on GaN and SiC, ten of this method's conduction edges were within about 0.8 eV, as often high as low. MgO's was about 3 eV too low, and that of an oxide of Al and Ti 1.5 eV too high. So a change in the barrier for electrons between insulators was no better than predicting none.", "caveats": ["By our own rule, a cell is partly crystallised if its cations' strongest Bragg peak is over half a perfect crystal's. Glassy ones have 0.15 to 0.4 of it, and some lie between.", "The hybrid's gaps of these glasses can miss those of real films by about 2 eV either way. Silica's is 9.9 eV against a measured 8.9 (Afanas'ev and Stesmans, 2000), and MgO's barriers on GaN are 2.3 eV for holes and 0.1 for electrons, against a measured 1.2 and 2.8 (Supardan and colleagues, 2019)."], "against_photoemission": "This very pair wasn't compared. In the check's HfO₂ on GaN, the barrier for holes is 0.31 eV above the median of 2 series of measurements (whose values span 1.3 eV). Nitrogen moves the valence edge, and this design may miss by another amount.", "quench_ps": 13.8, "partly_crystallised": false, "strongest_bragg_peak_of_the_cations": 0.285, "barriers_ev": {"electrons": 1.956, "holes": 0.598}, "r2scan_gap_at_one_k_point_ev": 1.747, "largest_force_left_ev_angstrom": 0.086, "structure_from_learned_potential": {"lattice_angstrom": [[9.567, 5.524, 0.0], [-9.567, 5.524, 0.0], [0.0, 0.0, 45.122]], "sites_fractional": [["Ga", 0.9949, 0.4943, 0.6188], ["Ga", 0.1657, 0.8195, 0.6266], ["Ga", 0.9925, 0.9922, 0.6224], ["Ga", 0.1646, 0.3305, 0.6201], ["Ga", 0.3371, 0.668, 0.6181], ["Ga", 0.3269, 0.1591, 0.6223], ["Ga", 0.5009, 0.5013, 0.6184], ["Ga", 0.6694, 0.8359, 0.6203], ["Ga", 0.5034, 0.0032, 0.6192], ["Ga", 0.6613, 0.3303, 0.6232], ["Ga", 0.8306, 0.6642, 0.625], ["Ga", 0.8358, 0.1668, 0.6225], ["N", 0.1656, 0.6608, 0.6068], ["N", 0.3281, 0.9907, 0.6087], ["N", 0.1612, 0.1602, 0.6085], ["N", 0.3319, 0.4973, 0.606], ["N", 0.504, 0.837, 0.6062], ["N", 0.4956, 0.3284, 0.6078], ["N", 0.6699, 0.6699, 0.6073], ["N", 0.8328, 0.0013, 0.6066], ["N", 0.6706, 0.1714, 0.6078], ["N", 0.827, 0.4968, 0.6085], ["N", 0.0015, 0.8268, 0.6102], ["N", 0.9994, 0.3309, 0.6063], ["Ga", 0.1664, 0.667, 0.5639], ["Ga", 0.3313, 0.9976, 0.5649], ["Ga", 0.1657, 0.1652, 0.5646], ["Ga", 0.3327, 0.4993, 0.5632], ["Ga", 0.5014, 0.8343, 0.5633], ["Ga", 0.4996, 0.3317, 0.5643], ["Ga", 0.6684, 0.668, 0.564], ["Ga", 0.8338, 0.0008, 0.564], ["Ga", 0.6683, 0.1683, 0.5643], ["Ga", 0.8315, 0.4998, 0.5647], ["Ga", 0.0007, 0.8318, 0.5659], ["Ga", 0.9997, 0.3327, 0.5636], ["N", 0.0, 0.5, 0.5501], ["N", 0.1667, 0.8333, 0.5501], ["N", 0.0, 0.0, 0.5501], ["N", 0.1667, 0.3333, 0.5501], ["N", 0.3333, 0.6667, 0.5501], ["N", 0.3333, 0.1667, 0.5501], ["N", 0.5, 0.5, 0.5501], ["N", 0.6667, 0.8333, 0.5501], ["N", 0.5, 0.0, 0.5501], ["N", 0.6667, 0.3333, 0.5501], ["N", 0.8333, 0.6667, 0.5501], ["N", 0.8333, 0.1667, 0.5501], ["Ga", 0.0, 0.5, 0.5067], ["Ga", 0.1667, 0.8333, 0.5067], ["Ga", 0.0, 0.0, 0.5067], ["Ga", 0.1667, 0.3333, 0.5067], ["Ga", 0.3333, 0.6667, 0.5067], ["Ga", 0.3333, 0.1667, 0.5067], ["Ga", 0.5, 0.5, 0.5067], ["Ga", 0.6667, 0.8333, 0.5067], ["Ga", 0.5, 0.0, 0.5067], ["Ga", 0.6667, 0.3333, 0.5067], ["Ga", 0.8333, 0.6667, 0.5067], ["Ga", 0.8333, 0.1667, 0.5067], ["N", 0.1667, 0.6667, 0.4925], ["N", 0.3333, 1.0, 0.4925], ["N", 0.1667, 0.1667, 0.4925], ["N", 0.3333, 0.5, 0.4925], ["N", 0.5, 0.8333, 0.4925], ["N", 0.5, 0.3333, 0.4925], ["N", 0.6667, 0.6667, 0.4925], ["N", 0.8333, 1.0, 0.4925], ["N", 0.6667, 0.1667, 0.4925], ["N", 0.8333, 0.5, 0.4925], ["N", 0.0, 0.8333, 0.4925], ["N", 1.0, 0.3333, 0.4925], ["Ga", 0.1667, 0.6667, 0.4491], ["Ga", 0.3333, 1.0, 0.4491], ["Ga", 0.1667, 0.1667, 0.4491], ["Ga", 0.3333, 0.5, 0.4491], ["Ga", 0.5, 0.8333, 0.4491], ["Ga", 0.5, 0.3333, 0.4491], ["Ga", 0.6667, 0.6667, 0.4491], ["Ga", 0.8333, 1.0, 0.4491], ["Ga", 0.6667, 0.1667, 0.4491], ["Ga", 0.8333, 0.5, 0.4491], ["Ga", 0.0, 0.8333, 0.4491], ["Ga", 1.0, 0.3333, 0.4491], ["N", 0.0, 0.5, 0.435], ["N", 0.1667, 0.8333, 0.435], ["N", 0.0, 0.0, 0.435], ["N", 0.1667, 0.3333, 0.435], ["N", 0.3333, 0.6667, 0.435], ["N", 0.3333, 0.1667, 0.435], ["N", 0.5, 0.5, 0.435], ["N", 0.6667, 0.8333, 0.435], ["N", 0.5, 0.0, 0.435], ["N", 0.6667, 0.3333, 0.435], ["N", 0.8333, 0.6667, 0.435], ["N", 0.8333, 0.1667, 0.435], ["Ga", 0.0, 0.5, 0.3916], ["Ga", 0.1667, 0.8333, 0.3916], ["Ga", 0.0, 0.0, 0.3916], ["Ga", 0.1667, 0.3333, 0.3916], ["Ga", 0.3333, 0.6667, 0.3916], ["Ga", 0.3333, 0.1667, 0.3916], ["Ga", 0.5, 0.5, 0.3916], ["Ga", 0.6667, 0.8333, 0.3916], ["Ga", 0.5, 0.0, 0.3916], ["Ga", 0.6667, 0.3333, 0.3916], ["Ga", 0.8333, 0.6667, 0.3916], ["Ga", 0.8333, 0.1667, 0.3916], ["N", 0.1667, 0.6667, 0.3774], ["N", 0.3333, 1.0, 0.3774], ["N", 0.1667, 0.1667, 0.3774], ["N", 0.3333, 0.5, 0.3774], ["N", 0.5, 0.8333, 0.3774], ["N", 0.5, 0.3333, 0.3774], ["N", 0.6667, 0.6667, 0.3774], ["N", 0.8333, 1.0, 0.3774], ["N", 0.6667, 0.1667, 0.3774], ["N", 0.8333, 0.5, 0.3774], ["N", 0.0, 0.8333, 0.3774], ["N", 1.0, 0.3333, 0.3774], ["H", 0.3333, 1.0, 0.3548], ["H", 0.1667, 0.1667, 0.3548], ["H", 0.3333, 0.5, 0.3548], ["H", 0.5, 0.8333, 0.3548], ["H", 0.6667, 0.6667, 0.3548], ["H", 0.6667, 0.1667, 0.3548], ["H", 0.8333, 0.5, 0.3548], ["H", 0.0, 0.8333, 0.3548], ["H", 1.0, 0.3333, 0.3548], ["Ga", 0.9963, 0.5072, 0.9996], ["Ga", 0.1698, 0.8394, 0.9992], ["Ga", 0.9961, 0.0026, 0.9998], ["Ga", 0.1623, 0.3346, 0.0021], ["Ga", 0.3319, 0.67, 0.9992], ["Ga", 0.3331, 0.1694, 0.9976], ["Ga", 0.4972, 0.4999, 0.0045], ["Ga", 0.6634, 0.8333, 0.0017], ["Ga", 0.4986, 0.0013, 0.9994], ["Ga", 0.6656, 0.3346, 0.9985], ["Ga", 0.8257, 0.6681, 0.0029], ["Ga", 0.8291, 0.1678, 0.0016], ["N", 0.1656, 0.6703, 0.0138], ["N", 0.3341, 0.0053, 0.0138], ["N", 0.1665, 0.1685, 0.0141], ["N", 0.3295, 0.5026, 0.0142], ["N", 0.4958, 0.8354, 0.0145], ["N", 0.4995, 0.3329, 0.014], ["N", 0.6624, 0.6672, 0.0176], ["N", 0.8293, 0.0009, 0.0151], ["N", 0.6626, 0.1681, 0.014], ["N", 0.8291, 0.5016, 0.0144], ["N", 0.9988, 0.835, 0.0127], ["N", 0.9972, 0.3392, 0.0139], ["Ga", 0.1668, 0.6673, 0.0572], ["Ga", 0.3339, 0.001, 0.0571], ["Ga", 0.1674, 0.1665, 0.0573], ["Ga", 0.3326, 0.501, 0.058], ["Ga", 0.4993, 0.8338, 0.0576], ["Ga", 0.5001, 0.332, 0.0575], ["Ga", 0.6665, 0.6672, 0.0595], ["Ga", 0.8329, 0.9999, 0.0579], ["Ga", 0.6656, 0.1667, 0.0574], ["Ga", 0.8325, 0.4994, 0.0576], ["Ga", 0.0007, 0.834, 0.0572], ["Ga", 0.9995, 0.3345, 0.0576], ["N", 0.0, 0.5, 0.0717], ["N", 0.1667, 0.8333, 0.0717], ["N", 0.0, 0.0, 0.0717], ["N", 0.1667, 0.3333, 0.0717], ["N", 0.3333, 0.6667, 0.0717], ["N", 0.3333, 0.1667, 0.0717], ["N", 0.5, 0.5, 0.0717], ["N", 0.6667, 0.8333, 0.0717], ["N", 0.5, 0.0, 0.0717], ["N", 0.6667, 0.3333, 0.0717], ["N", 0.8333, 0.6667, 0.0717], ["N", 0.8333, 0.1667, 0.0717], ["Ga", 0.0, 0.5, 0.1151], ["Ga", 0.1667, 0.8333, 0.1151], ["Ga", 0.0, 0.0, 0.1151], ["Ga", 0.1667, 0.3333, 0.1151], ["Ga", 0.3333, 0.6667, 0.1151], ["Ga", 0.3333, 0.1667, 0.1151], ["Ga", 0.5, 0.5, 0.1151], ["Ga", 0.6667, 0.8333, 0.1151], ["Ga", 0.5, 0.0, 0.1151], ["Ga", 0.6667, 0.3333, 0.1151], ["Ga", 0.8333, 0.6667, 0.1151], ["Ga", 0.8333, 0.1667, 0.1151], ["N", 0.1667, 0.6667, 0.1293], ["N", 0.3333, 1.0, 0.1293], ["N", 0.1667, 0.1667, 0.1293], ["N", 0.3333, 0.5, 0.1293], ["N", 0.5, 0.8333, 0.1293], ["N", 0.5, 0.3333, 0.1293], ["N", 0.6667, 0.6667, 0.1293], ["N", 0.8333, 1.0, 0.1293], ["N", 0.6667, 0.1667, 0.1293], ["N", 0.8333, 0.5, 0.1293], ["N", 0.0, 0.8333, 0.1293], ["N", 1.0, 0.3333, 0.1293], ["Ga", 0.1667, 0.6667, 0.1727], ["Ga", 0.3333, 1.0, 0.1727], ["Ga", 0.1667, 0.1667, 0.1727], ["Ga", 0.3333, 0.5, 0.1727], ["Ga", 0.5, 0.8333, 0.1727], ["Ga", 0.5, 0.3333, 0.1727], ["Ga", 0.6667, 0.6667, 0.1727], ["Ga", 0.8333, 1.0, 0.1727], ["Ga", 0.6667, 0.1667, 0.1727], ["Ga", 0.8333, 0.5, 0.1727], ["Ga", 0.0, 0.8333, 0.1727], ["Ga", 1.0, 0.3333, 0.1727], ["N", 0.0, 0.5, 0.1869], ["N", 0.1667, 0.8333, 0.1869], ["N", 0.0, 0.0, 0.1869], ["N", 0.1667, 0.3333, 0.1869], ["N", 0.3333, 0.6667, 0.1869], ["N", 0.3333, 0.1667, 0.1869], ["N", 0.5, 0.5, 0.1869], ["N", 0.6667, 0.8333, 0.1869], ["N", 0.5, 0.0, 0.1869], ["N", 0.6667, 0.3333, 0.1869], ["N", 0.8333, 0.6667, 0.1869], ["N", 0.8333, 0.1667, 0.1869], ["Ga", 0.0, 0.5, 0.2302], ["Ga", 0.1667, 0.8333, 0.2302], ["Ga", 0.0, 0.0, 0.2302], ["Ga", 0.1667, 0.3333, 0.2302], ["Ga", 0.3333, 0.6667, 0.2302], ["Ga", 0.3333, 0.1667, 0.2302], ["Ga", 0.5, 0.5, 0.2302], ["Ga", 0.6667, 0.8333, 0.2302], ["Ga", 0.5, 0.0, 0.2302], ["Ga", 0.6667, 0.3333, 0.2302], ["Ga", 0.8333, 0.6667, 0.2302], ["Ga", 0.8333, 0.1667, 0.2302], ["N", 0.1667, 0.6667, 0.2444], ["N", 0.3333, 1.0, 0.2444], ["N", 0.1667, 0.1667, 0.2444], ["N", 0.3333, 0.5, 0.2444], ["N", 0.5, 0.8333, 0.2444], ["N", 0.5, 0.3333, 0.2444], ["N", 0.6667, 0.6667, 0.2444], ["N", 0.8333, 1.0, 0.2444], ["N", 0.6667, 0.1667, 0.2444], ["N", 0.8333, 0.5, 0.2444], ["N", 0.0, 0.8333, 0.2444], ["N", 1.0, 0.3333, 0.2444], ["H", 0.3333, 1.0, 0.267], ["H", 0.1667, 0.1667, 0.267], ["H", 0.3333, 0.5, 0.267], ["H", 0.5, 0.8333, 0.267], ["H", 0.6667, 0.6667, 0.267], ["H", 0.6667, 0.1667, 0.267], ["H", 0.8333, 0.5, 0.267], ["H", 0.0, 0.8333, 0.267], ["H", 1.0, 0.3333, 0.267], ["N", 0.1662, 0.7503, 0.6664], ["Hf", 0.5071, 0.8524, 0.6855], ["O", 0.1755, 0.9683, 0.9024], ["O", 0.1577, 0.2097, 0.9093], ["O", 0.6796, 0.5772, 0.8157], ["O", 0.3359, 0.5102, 0.7579], ["O", 0.9193, 0.069, 0.8583], ["O", 0.5002, 0.5132, 0.6591], ["N", 0.9745, 0.3072, 0.8404], ["O", 0.1133, 0.7812, 0.7169], ["O", 0.8934, 0.7401, 0.767], ["O", 0.7026, 0.5489, 0.9023], ["O", 0.4024, 0.4645, 0.904], ["Hf", 0.3291, 0.3434, 0.9378], ["O", 0.4681, 0.4021, 0.7707], ["Hf", 0.303, 0.3061, 0.7406], ["O", 0.9673, 0.1261, 0.8073], ["O", 0.6872, 0.8692, 0.663], ["Hf", 0.9537, 0.9334, 0.7904], ["O", 0.1334, 0.3099, 0.7217], ["O", 0.1608, 0.3314, 0.9597], ["Hf", 0.2063, 0.4067, 0.8268], ["O", 0.2505, 0.5747, 0.8494], ["O", 0.5046, 0.5116, 0.9612], ["Hf", 0.3416, 0.5092, 0.6831], ["Hf", 0.0699, 0.713, 0.7586], ["Hf", 0.4586, 0.1222, 0.6868], ["O", 0.7943, 0.3751, 0.9056], ["O", 0.3916, 0.6875, 0.6579], ["O", 0.695, 0.3417, 0.9576], ["O", 0.6164, 0.9082, 0.7283], ["B", 0.4386, 0.511, 0.7783], ["B", 0.0868, 0.7793, 0.8282], ["O", 0.4324, 0.4147, 0.7074], ["B", 0.503, 0.5771, 0.8895], ["O", 0.8363, 0.1812, 0.9609], ["O", 0.5734, 0.6512, 0.7718], ["Hf", 0.9878, 0.2223, 0.7614], ["O", 0.9591, 0.5085, 0.758], ["B", 0.8224, 0.925, 0.6761], ["N", 0.5583, 0.8297, 0.8547], ["Hf", 0.106, 0.0856, 0.874], ["O", 0.5353, 0.0239, 0.6605], ["B", 0.0314, 0.8663, 0.9087], ["O", 0.4984, 0.8137, 0.7957], ["O", 0.838, 0.011, 0.7551], ["Hf", 0.7289, 0.8929, 0.8783], ["Hf", 0.7036, 0.1848, 0.927], ["O", 0.2106, 0.8616, 0.9586], ["Hf", 0.0075, 0.3304, 0.6884], ["O", 0.5101, 0.9969, 0.9571], ["Hf", 0.3368, 0.7758, 0.8598], ["O", 0.4441, 0.6751, 0.7107], ["O", 0.7531, 0.6394, 0.9625], ["Hf", 0.7324, 0.5709, 0.8582], ["O", 0.7852, 0.7651, 0.8593], ["O", 0.5029, 0.0232, 0.7821], ["O", 0.0994, 0.4014, 0.7896], ["O", 0.708, 0.4725, 0.7293], ["B", 0.1108, 0.6047, 0.6735], ["O", 0.9923, 0.5543, 0.9595], ["O", 0.343, 0.8184, 0.9067], ["O", 0.9381, 0.9536, 0.6613], ["Hf", 0.9496, 0.4004, 0.8781], ["Hf", 0.3515, 0.0293, 0.9314], ["N", 0.1216, 0.1278, 0.7648], ["B", 0.9466, 0.1664, 0.8344], ["O", 0.7719, 0.8576, 0.8065], ["O", 0.676, 0.984, 0.9136], ["O", 0.8297, 0.9425, 0.7063], ["O", 0.4019, 0.5187, 0.8086], ["O", 0.9805, 0.0199, 0.9604], ["Hf", 0.1609, 0.6823, 0.9331], ["O", 0.1512, 0.7749, 0.8534], ["O", 0.9941, 0.4892, 0.6606], ["Hf", 0.9299, 0.4354, 0.8044], ["O", 0.0554, 0.6747, 0.8059], ["Hf", 0.9918, 0.1717, 0.9375], ["O", 0.7868, 0.6255, 0.6646], ["O", 0.8827, 0.2691, 0.725], ["O", 0.8707, 0.1887, 0.6622], ["O", 0.9967, 0.7343, 0.9184], ["Hf", 0.7016, 0.5582, 0.7721], ["B", 0.76, 0.9542, 0.7303], ["Hf", 0.8097, 0.5272, 0.9335], ["O", 0.8645, 0.4841, 0.8479], ["O", 0.5343, 0.5592, 0.8611], ["B", 0.4674, 0.9195, 0.8025], ["O", 0.047, 0.8805, 0.824], ["B", 0.1929, 0.0595, 0.7537], ["O", 0.5692, 0.1663, 0.7277], ["Hf", 0.6352, 0.4825, 0.6871], ["O", 0.1024, 0.5425, 0.9015], ["O", 0.6218, 0.3162, 0.6666], ["Hf", 0.4404, 0.7222, 0.7537], ["Hf", 0.5115, 0.8202, 0.9341], ["O", 0.1636, 0.5513, 0.6947], ["O", 0.8308, 0.2485, 0.781], ["O", 0.562, 0.7076, 0.9038], ["Hf", 0.5907, 0.7141, 0.8223], ["O", 0.8977, 0.225, 0.9046], ["N", 0.3615, 0.9104, 0.7037], ["Hf", 0.751, 0.3149, 0.7474], ["O", 0.5213, 0.1354, 0.9084], ["O", 0.2871, 0.77, 0.7581], ["B", 0.2122, 0.8183, 0.6955], ["O", 0.1791, 0.9391, 0.7679], ["O", 0.394, 0.9122, 0.8268], ["B", 0.6281, 0.6461, 0.9596], ["O", 0.9464, 0.9204, 0.9016], ["N", 0.6238, 0.771, 0.9624], ["O", 0.1749, 0.3535, 0.6613], ["N", 0.3506, 0.1849, 0.9553], ["O", 0.3188, 0.6768, 0.9573], ["N", 0.3091, 0.1246, 0.7326], ["Hf", 0.3793, 0.9906, 0.748], ["O", 0.3235, 0.1346, 0.6624], ["O", 0.2065, 0.2433, 0.8472], ["O", 0.7364, 0.4068, 0.787]]}, "structure_after_r2scan": {"lattice_angstrom": [[9.567, 5.524, 0.0], [-9.567, 5.524, 0.0], [0.0, 0.0, 45.122]], "sites_fractional": [["Ga", 0.998, 0.4978, 0.619], ["Ga", 0.1684, 0.8237, 0.6272], ["Ga", 0.9958, 0.9965, 0.6222], ["Ga", 0.1683, 0.3363, 0.619], ["Ga", 0.3401, 0.6699, 0.6193], ["Ga", 0.3299, 0.1626, 0.6225], ["Ga", 0.5025, 0.5033, 0.6192], ["Ga", 0.6725, 0.8396, 0.6211], ["Ga", 0.5046, 0.005, 0.6197], ["Ga", 0.6633, 0.3323, 0.6233], ["Ga", 0.833, 0.667, 0.6244], ["Ga", 0.8388, 0.1713, 0.6226], ["N", 0.1692, 0.6647, 0.6074], ["N", 0.33, 0.9937, 0.6087], ["N", 0.1644, 0.1643, 0.6084], ["N", 0.3366, 0.5021, 0.6056], ["N", 0.5065, 0.8393, 0.6067], ["N", 0.4981, 0.3311, 0.6078], ["N", 0.6712, 0.6726, 0.6076], ["N", 0.8349, 0.0046, 0.6067], ["N", 0.672, 0.1731, 0.6079], ["N", 0.8292, 0.4989, 0.6084], ["N", 0.0041, 0.8304, 0.6101], ["N", 0.0013, 0.3345, 0.6058], ["Ga", 0.1671, 0.6675, 0.5644], ["Ga", 0.3315, 0.9979, 0.5651], ["Ga", 0.1662, 0.1656, 0.5647], ["Ga", 0.3337, 0.5003, 0.5632], ["Ga", 0.5016, 0.8345, 0.5637], ["Ga", 0.4998, 0.3323, 0.5645], ["Ga", 0.6683, 0.6683, 0.5644], ["Ga", 0.8337, 0.0011, 0.5642], ["Ga", 0.6684, 0.1685, 0.5645], ["Ga", 0.8317, 0.4998, 0.5647], ["Ga", 0.0011, 0.8323, 0.5659], ["Ga", 0.9996, 0.333, 0.5635], ["N", 0.0, 0.5, 0.5501], ["N", 0.1667, 0.8333, 0.5501], ["N", 0.0, 0.0, 0.5501], ["N", 0.1667, 0.3333, 0.5501], ["N", 0.3333, 0.6667, 0.5501], ["N", 0.3333, 0.1667, 0.5501], ["N", 0.5, 0.5, 0.5501], ["N", 0.6667, 0.8333, 0.5501], ["N", 0.5, 0.0, 0.5501], ["N", 0.6667, 0.3333, 0.5501], ["N", 0.8333, 0.6667, 0.5501], ["N", 0.8333, 0.1667, 0.5501], ["Ga", 0.0, 0.5, 0.5067], ["Ga", 0.1667, 0.8333, 0.5067], ["Ga", 0.0, 0.0, 0.5067], ["Ga", 0.1667, 0.3333, 0.5067], ["Ga", 0.3333, 0.6667, 0.5067], ["Ga", 0.3333, 0.1667, 0.5067], ["Ga", 0.5, 0.5, 0.5067], ["Ga", 0.6667, 0.8333, 0.5067], ["Ga", 0.5, 0.0, 0.5067], ["Ga", 0.6667, 0.3333, 0.5067], ["Ga", 0.8333, 0.6667, 0.5067], ["Ga", 0.8333, 0.1667, 0.5067], ["N", 0.1667, 0.6667, 0.4925], ["N", 0.3333, 1.0, 0.4925], ["N", 0.1667, 0.1667, 0.4925], ["N", 0.3333, 0.5, 0.4925], ["N", 0.5, 0.8333, 0.4925], ["N", 0.5, 0.3333, 0.4925], ["N", 0.6667, 0.6667, 0.4925], ["N", 0.8333, 1.0, 0.4925], ["N", 0.6667, 0.1667, 0.4925], ["N", 0.8333, 0.5, 0.4925], ["N", 0.0, 0.8333, 0.4925], ["N", 1.0, 0.3333, 0.4925], ["Ga", 0.1667, 0.6667, 0.4491], ["Ga", 0.3333, 1.0, 0.4491], ["Ga", 0.1667, 0.1667, 0.4491], ["Ga", 0.3333, 0.5, 0.4491], ["Ga", 0.5, 0.8333, 0.4491], ["Ga", 0.5, 0.3333, 0.4491], ["Ga", 0.6667, 0.6667, 0.4491], ["Ga", 0.8333, 1.0, 0.4491], ["Ga", 0.6667, 0.1667, 0.4491], ["Ga", 0.8333, 0.5, 0.4491], ["Ga", 0.0, 0.8333, 0.4491], ["Ga", 1.0, 0.3333, 0.4491], ["N", 0.0, 0.5, 0.435], ["N", 0.1667, 0.8333, 0.435], ["N", 0.0, 0.0, 0.435], ["N", 0.1667, 0.3333, 0.435], ["N", 0.3333, 0.6667, 0.435], ["N", 0.3333, 0.1667, 0.435], ["N", 0.5, 0.5, 0.435], ["N", 0.6667, 0.8333, 0.435], ["N", 0.5, 0.0, 0.435], ["N", 0.6667, 0.3333, 0.435], ["N", 0.8333, 0.6667, 0.435], ["N", 0.8333, 0.1667, 0.435], ["Ga", 0.0, 0.5, 0.3916], ["Ga", 0.1667, 0.8333, 0.3916], ["Ga", 0.0, 0.0, 0.3916], ["Ga", 0.1667, 0.3333, 0.3916], ["Ga", 0.3333, 0.6667, 0.3916], ["Ga", 0.3333, 0.1667, 0.3916], ["Ga", 0.5, 0.5, 0.3916], ["Ga", 0.6667, 0.8333, 0.3916], ["Ga", 0.5, 0.0, 0.3916], ["Ga", 0.6667, 0.3333, 0.3916], ["Ga", 0.8333, 0.6667, 0.3916], ["Ga", 0.8333, 0.1667, 0.3916], ["N", 0.1667, 0.6667, 0.3774], ["N", 0.3333, 1.0, 0.3774], ["N", 0.1667, 0.1667, 0.3774], ["N", 0.3333, 0.5, 0.3774], ["N", 0.5, 0.8333, 0.3774], ["N", 0.5, 0.3333, 0.3774], ["N", 0.6667, 0.6667, 0.3774], ["N", 0.8333, 1.0, 0.3774], ["N", 0.6667, 0.1667, 0.3774], ["N", 0.8333, 0.5, 0.3774], ["N", 0.0, 0.8333, 0.3774], ["N", 1.0, 0.3333, 0.3774], ["H", 0.3333, 1.0, 0.3548], ["H", 0.1667, 0.1667, 0.3548], ["H", 0.3333, 0.5, 0.3548], ["H", 0.5, 0.8333, 0.3548], ["H", 0.6667, 0.6667, 0.3548], ["H", 0.6667, 0.1667, 0.3548], ["H", 0.8333, 0.5, 0.3548], ["H", 0.0, 0.8333, 0.3548], ["H", 1.0, 0.3333, 0.3548], ["Ga", 0.9981, 0.5049, 0.9994], ["Ga", 0.1713, 0.8369, 0.999], ["Ga", 0.9976, 0.9987, 0.0005], ["Ga", 0.1609, 0.329, 0.0005], ["Ga", 0.3324, 0.6663, 0.9989], ["Ga", 0.3341, 0.1671, 0.9969], ["Ga", 0.4964, 0.4956, 0.0036], ["Ga", 0.6646, 0.8294, 0.0016], ["Ga", 0.5003, 0.9986, 0.9995], ["Ga", 0.6672, 0.3315, 0.9987], ["Ga", 0.8259, 0.6648, 0.0029], ["Ga", 0.8319, 0.1647, 0.0006], ["N", 0.1672, 0.6682, 0.0138], ["N", 0.3356, 0.0032, 0.0136], ["N", 0.1676, 0.166, 0.0141], ["N", 0.3284, 0.4978, 0.0137], ["N", 0.4967, 0.8321, 0.0144], ["N", 0.5008, 0.3304, 0.014], ["N", 0.6621, 0.6629, 0.0176], ["N", 0.8304, 0.9979, 0.0151], ["N", 0.6654, 0.1654, 0.0139], ["N", 0.8309, 0.4993, 0.0144], ["N", 0.9998, 0.8306, 0.0131], ["N", 0.9984, 0.3367, 0.0135], ["Ga", 0.1669, 0.6671, 0.057], ["Ga", 0.3341, 0.0011, 0.0569], ["Ga", 0.1677, 0.1667, 0.0572], ["Ga", 0.3322, 0.5002, 0.0575], ["Ga", 0.4992, 0.8334, 0.0574], ["Ga", 0.5001, 0.3318, 0.0573], ["Ga", 0.6663, 0.6666, 0.0593], ["Ga", 0.8329, 0.9997, 0.0578], ["Ga", 0.6661, 0.1663, 0.0572], ["Ga", 0.8328, 0.4992, 0.0575], ["Ga", 0.0007, 0.8333, 0.0572], ["Ga", 0.9999, 0.3342, 0.0572], ["N", 0.0, 0.5, 0.0717], ["N", 0.1667, 0.8333, 0.0717], ["N", 0.0, 0.0, 0.0717], ["N", 0.1667, 0.3333, 0.0717], ["N", 0.3333, 0.6667, 0.0717], ["N", 0.3333, 0.1667, 0.0717], ["N", 0.5, 0.5, 0.0717], ["N", 0.6667, 0.8333, 0.0717], ["N", 0.5, 0.0, 0.0717], ["N", 0.6667, 0.3333, 0.0717], ["N", 0.8333, 0.6667, 0.0717], ["N", 0.8333, 0.1667, 0.0717], ["Ga", 0.0, 0.5, 0.1151], ["Ga", 0.1667, 0.8333, 0.1151], ["Ga", 0.0, 0.0, 0.1151], ["Ga", 0.1667, 0.3333, 0.1151], ["Ga", 0.3333, 0.6667, 0.1151], ["Ga", 0.3333, 0.1667, 0.1151], ["Ga", 0.5, 0.5, 0.1151], ["Ga", 0.6667, 0.8333, 0.1151], ["Ga", 0.5, 0.0, 0.1151], ["Ga", 0.6667, 0.3333, 0.1151], ["Ga", 0.8333, 0.6667, 0.1151], ["Ga", 0.8333, 0.1667, 0.1151], ["N", 0.1667, 0.6667, 0.1293], ["N", 0.3333, 1.0, 0.1293], ["N", 0.1667, 0.1667, 0.1293], ["N", 0.3333, 0.5, 0.1293], ["N", 0.5, 0.8333, 0.1293], ["N", 0.5, 0.3333, 0.1293], ["N", 0.6667, 0.6667, 0.1293], ["N", 0.8333, 1.0, 0.1293], ["N", 0.6667, 0.1667, 0.1293], ["N", 0.8333, 0.5, 0.1293], ["N", 0.0, 0.8333, 0.1293], ["N", 1.0, 0.3333, 0.1293], ["Ga", 0.1667, 0.6667, 0.1727], ["Ga", 0.3333, 1.0, 0.1727], ["Ga", 0.1667, 0.1667, 0.1727], ["Ga", 0.3333, 0.5, 0.1727], ["Ga", 0.5, 0.8333, 0.1727], ["Ga", 0.5, 0.3333, 0.1727], ["Ga", 0.6667, 0.6667, 0.1727], ["Ga", 0.8333, 1.0, 0.1727], ["Ga", 0.6667, 0.1667, 0.1727], ["Ga", 0.8333, 0.5, 0.1727], ["Ga", 0.0, 0.8333, 0.1727], ["Ga", 1.0, 0.3333, 0.1727], ["N", 0.0, 0.5, 0.1869], ["N", 0.1667, 0.8333, 0.1869], ["N", 0.0, 0.0, 0.1869], ["N", 0.1667, 0.3333, 0.1869], ["N", 0.3333, 0.6667, 0.1869], ["N", 0.3333, 0.1667, 0.1869], ["N", 0.5, 0.5, 0.1869], ["N", 0.6667, 0.8333, 0.1869], ["N", 0.5, 0.0, 0.1869], ["N", 0.6667, 0.3333, 0.1869], ["N", 0.8333, 0.6667, 0.1869], ["N", 0.8333, 0.1667, 0.1869], ["Ga", 0.0, 0.5, 0.2302], ["Ga", 0.1667, 0.8333, 0.2302], ["Ga", 0.0, 0.0, 0.2302], ["Ga", 0.1667, 0.3333, 0.2302], ["Ga", 0.3333, 0.6667, 0.2302], ["Ga", 0.3333, 0.1667, 0.2302], ["Ga", 0.5, 0.5, 0.2302], ["Ga", 0.6667, 0.8333, 0.2302], ["Ga", 0.5, 0.0, 0.2302], ["Ga", 0.6667, 0.3333, 0.2302], ["Ga", 0.8333, 0.6667, 0.2302], ["Ga", 0.8333, 0.1667, 0.2302], ["N", 0.1667, 0.6667, 0.2444], ["N", 0.3333, 1.0, 0.2444], ["N", 0.1667, 0.1667, 0.2444], ["N", 0.3333, 0.5, 0.2444], ["N", 0.5, 0.8333, 0.2444], ["N", 0.5, 0.3333, 0.2444], ["N", 0.6667, 0.6667, 0.2444], ["N", 0.8333, 1.0, 0.2444], ["N", 0.6667, 0.1667, 0.2444], ["N", 0.8333, 0.5, 0.2444], ["N", 0.0, 0.8333, 0.2444], ["N", 1.0, 0.3333, 0.2444], ["H", 0.3333, 1.0, 0.267], ["H", 0.1667, 0.1667, 0.267], ["H", 0.3333, 0.5, 0.267], ["H", 0.5, 0.8333, 0.267], ["H", 0.6667, 0.6667, 0.267], ["H", 0.6667, 0.1667, 0.267], ["H", 0.8333, 0.5, 0.267], ["H", 0.0, 0.8333, 0.267], ["H", 1.0, 0.3333, 0.267], ["N", 0.1689, 0.7597, 0.6676], ["Hf", 0.51, 0.8539, 0.6861], ["O", 0.1793, 0.9664, 0.9032], ["O", 0.1632, 0.2023, 0.9077], ["O", 0.6931, 0.5797, 0.8161], ["O", 0.3461, 0.5138, 0.7594], ["O", 0.9281, 0.0686, 0.8578], ["O", 0.5009, 0.5076, 0.6597], ["N", 0.9815, 0.3075, 0.8408], ["O", 0.1232, 0.7904, 0.7193], ["O", 0.9013, 0.7486, 0.7669], ["O", 0.7046, 0.5429, 0.9029], ["O", 0.4007, 0.4656, 0.9032], ["Hf", 0.322, 0.333, 0.9357], ["O", 0.4822, 0.4077, 0.7716], ["Hf", 0.3208, 0.3177, 0.7404], ["O", 0.9728, 0.1281, 0.8071], ["O", 0.695, 0.8793, 0.6638], ["Hf", 0.9663, 0.9412, 0.79], ["O", 0.1832, 0.3443, 0.7144], ["O", 0.1543, 0.312, 0.9585], ["Hf", 0.218, 0.4154, 0.8281], ["O", 0.2629, 0.5889, 0.8483], ["O", 0.5018, 0.5044, 0.9608], ["Hf", 0.3455, 0.5072, 0.6856], ["Hf", 0.0824, 0.7253, 0.7619], ["Hf", 0.4618, 0.1268, 0.6877], ["O", 0.7965, 0.3713, 0.9063], ["O", 0.3968, 0.6896, 0.6588], ["O", 0.7027, 0.3366, 0.9582], ["O", 0.626, 0.9062, 0.7287], ["B", 0.4508, 0.5151, 0.7794], ["B", 0.1149, 0.821, 0.8313], ["O", 0.462, 0.4358, 0.7098], ["B", 0.5065, 0.5765, 0.8896], ["O", 0.8435, 0.1679, 0.9601], ["O", 0.5846, 0.6549, 0.7724], ["Hf", 0.9958, 0.2267, 0.7641], ["O", 0.9718, 0.5206, 0.7638], ["B", 0.8326, 0.9447, 0.6761], ["N", 0.5741, 0.8349, 0.855], ["Hf", 0.112, 0.0729, 0.869], ["O", 0.5325, 0.0233, 0.6607], ["B", 0.0371, 0.8721, 0.9106], ["O", 0.5164, 0.8218, 0.7962], ["O", 0.8458, 0.0113, 0.7566], ["Hf", 0.7402, 0.8941, 0.8794], ["Hf", 0.7109, 0.1815, 0.9277], ["O", 0.2161, 0.8595, 0.9586], ["Hf", 0.0208, 0.3426, 0.6877], ["O", 0.515, 0.9937, 0.9575], ["Hf", 0.3552, 0.7888, 0.8601], ["O", 0.4412, 0.679, 0.7119], ["O", 0.7505, 0.6294, 0.9629], ["Hf", 0.7381, 0.5691, 0.8592], ["O", 0.7986, 0.7649, 0.861], ["O", 0.5216, 0.0302, 0.7813], ["O", 0.1065, 0.4035, 0.7908], ["O", 0.7272, 0.4763, 0.7292], ["B", 0.1127, 0.614, 0.6743], ["O", 0.998, 0.5531, 0.9593], ["O", 0.3504, 0.8166, 0.9071], ["O", 0.9469, 0.9698, 0.6612], ["Hf", 0.9499, 0.3937, 0.8791], ["Hf", 0.3574, 0.0275, 0.9316], ["N", 0.1339, 0.1442, 0.7624], ["B", 0.9553, 0.1683, 0.8348], ["O", 0.7899, 0.8567, 0.808], ["O", 0.6867, 0.9794, 0.9151], ["O", 0.8468, 0.9758, 0.7059], ["O", 0.4133, 0.5215, 0.8094], ["O", 0.9863, 0.0037, 0.961], ["Hf", 0.1657, 0.6818, 0.9329], ["O", 0.1805, 0.808, 0.8552], ["O", 0.999, 0.4978, 0.6605], ["Hf", 0.9249, 0.4238, 0.8059], ["O", 0.0762, 0.7278, 0.8079], ["Hf", 0.9889, 0.1404, 0.9344], ["O", 0.7935, 0.6329, 0.664], ["O", 0.9104, 0.2848, 0.7272], ["O", 0.8769, 0.2016, 0.6621], ["O", 0.9968, 0.7374, 0.9192], ["Hf", 0.7123, 0.5614, 0.7726], ["B", 0.7705, 0.9634, 0.7309], ["Hf", 0.8143, 0.5247, 0.934], ["O", 0.8674, 0.4785, 0.8477], ["O", 0.5431, 0.5601, 0.8613], ["B", 0.4892, 0.9309, 0.8029], ["O", 0.0799, 0.9311, 0.8304], ["B", 0.2047, 0.0723, 0.7527], ["O", 0.5814, 0.1703, 0.7278], ["Hf", 0.6482, 0.4886, 0.6871], ["O", 0.1023, 0.5439, 0.9006], ["O", 0.6274, 0.3198, 0.6665], ["Hf", 0.4489, 0.7255, 0.7551], ["Hf", 0.5162, 0.8171, 0.9344], ["O", 0.1637, 0.5608, 0.6957], ["O", 0.8337, 0.2463, 0.7822], ["O", 0.567, 0.7061, 0.904], ["Hf", 0.6034, 0.7172, 0.8228], ["O", 0.8993, 0.2184, 0.9041], ["N", 0.3688, 0.9162, 0.705], ["Hf", 0.7593, 0.3177, 0.7473], ["O", 0.5281, 0.1271, 0.9081], ["O", 0.2987, 0.7789, 0.7601], ["B", 0.2186, 0.826, 0.6973], ["O", 0.1862, 0.9539, 0.7687], ["O", 0.4199, 0.9288, 0.8274], ["B", 0.6257, 0.6372, 0.9596], ["O", 0.9553, 0.934, 0.9038], ["N", 0.6237, 0.763, 0.9627], ["O", 0.1821, 0.3732, 0.6588], ["N", 0.355, 0.1829, 0.9549], ["O", 0.3197, 0.6723, 0.9572], ["N", 0.3219, 0.1322, 0.7319], ["Hf", 0.3879, 0.9967, 0.7493], ["O", 0.3294, 0.1398, 0.6625], ["O", 0.2122, 0.2468, 0.8471], ["O", 0.7346, 0.3995, 0.7865]]}, "definitions": "The barrier for holes is the channel's valence edge less the insulator's, and that for electrons is the insulator's conduction edge less the channel's. By our own rule, the glass's valence edge passes over one filled level for every 20 anions, which in oxides usually puts it 0.2 to 0.7 eV under the highest, and with nitrogen can put it further. Its conduction edge passes over up to as many empty levels that are spread over fewer than ten atoms.", "run_times": ["r²SCAN and HSE06 on the channel's crystal (4 atoms): 11 s on 16 vCPUs (Intel Xeon).", "melt, quench and vibrations of the glass with PET-MAD, 6 runs (110 atoms): 1,158 to 2,225 s each on 4 vCPUs (AMD EPYC, Intel Xeon).", "r²SCAN relaxation of the glass in the DFT code, 6 runs (110 atoms): 190 to 702 s each on 16 vCPUs (AMD EPYC, Intel Xeon).", "levels of the glass in the DFT code, once with HSE06 and twice with dielectric-dependent PBE0, 6 runs (110 atoms): 440 to 835 s each on 16 vCPUs (AMD EPYC, Intel Xeon).", "melt and quench of the insulator on the channel with PET-MAD, 10 runs (287 atoms): 635 to 1,714 s each on 16 vCPUs (AMD EPYC, Intel Xeon).", "r²SCAN relaxation of the stack in the DFT code, 10 runs (377 atoms): 452 to 825 s each on 16 vCPUs (AMD EPYC, Intel Xeon)."]}